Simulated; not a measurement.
{"title": "A matched pair for the selective deposition of Mo: Mo(NtBu)₂(NMe₂)₂, with AcOH as the inhibitor, on TiN(100) and on Al₂O₃", "precursor": "Mo(NtBu)₂(NMe₂)₂ [bis(tert-butylimido)bis(dimethylamido)molybdenum]", "inhibitor": "AcOH [acetic acid]", "co-reactant": "H₂ [hydrogen]", "series": ["Selective deposition: each precursor, after AcOH [acetic acid], on two surfaces. The first is bare TiN(100), and the second is amorphous Al₂O₃ with 7.2 OH per nm²", "Selective deposition: Mo(NtBu)₂(NMe₂)₂ [bis(tert-butylimido)bis(dimethylamido)molybdenum], after each inhibitor, on two surfaces. The first is bare TiN(100), and the second is amorphous Al₂O₃ with 7.2 OH per nm²"], "method": "Plane-wave PAW DFT, on periodic slabs. Learned potentials quenched any glass and proposed the poses and paths, and r²SCAN+rVV10 refined the lowest, so it gives the structures, bond lengths and charges. The other functionals' energies are single points on those structures, with hybrids only where the slab has a gap. A lower pose or path may exist, and only a few sorts of first reaction were searched. On a layer those were up to three sorts at what is left of the surface, and one attack on the inhibitor.", "known_errors": "Such calculations failed our test of whether they predict a measured selectivity. A kinetic rule, which we fixed beforehand, turned their energies into a call of growth on one surface, on the other, or with no selectivity. It was right for 22 of 50 published cases (44%), where always saying “no selectivity” is right for 25. Of the 25 selective cases it got 6 and had 3 backwards, and it called 9 of the other 25 selective. Where all the functionals agreed it was right for 19 of 38. On 24 further cases it got 11, as does that same guess. This tests the slabs, the energies and that rule together, and says nothing of any one energy's accuracy. The simpler comparisons of rates that are given here weren't tested themselves, and neither they nor the methods' agreement should be read as a forecast of whether or where a film grows. Each surface is one small, ideal patch, which is taken to stay as it is. A rate is that of the most reactive site that was found, however scarce, so a face with few such sites can seem as reactive as one with many. Steps, grain boundaries, dirt, later reactions, the precursor's decomposition in the gas and the growth of nuclei are left out, so a ratio of first steps' rates isn't a film's selectivity. This method's transition states missed our check against measurements: r²SCAN+rVV10 put 18 of 19, mostly of small molecules on silicon and metals, lower against the gas than experiments do, and was off by 0.38 eV on average (76% of their mean size, or 3.7 decades in a rate at 250 °C), and rev-vdW-DF2 by 0.30 eV (59%). A second check judged r²SCAN+rVV10's mean errors by pass marks that we fixed beforehand. Its measurements are mostly of small molecules, and its desorptions mostly of weakly bound ones, near 200 K. The 55 free-energy barriers to desorption from metals were 22% off, mostly too high, which passes, but is no better than guessing one value for all (rev-vdW-DF2 was 30% off, mostly too low, and misses). Without Au and Ag r²SCAN+rVV10's error is 32%, which would miss. The 31 on bare oxides and graphite were 18% off, which passes (rev-vdW-DF2 was 29% off, and misses). The 20 prefactors of desorption were 1.5 decades off, mostly too high, which only just passes, but is no better than guessing one value for all. The 16 free-energy barriers to a first reaction on metals were 26% off, mostly too low, which misses (rev-vdW-DF2 was 26% off, mostly too low, and misses). The 14 free-energy barriers to a layer's decomposition on metals were 51% off, mostly too high, which misses, and is no better than guessing one value for all (rev-vdW-DF2 was 50% off, and misses). The worst was four times too high, in a perfect layer that left its fragments no free site, and 3 more layers gave no value. The 10 chances that a precursor reacts at a collision were 4.2 decades off, too high in 8, which misses, and is no better than guessing one value for all (rev-vdW-DF2 was 4.0 decades off, too high in 8, and misses). About half of those references are our estimates from the dose that saturates a face, whereas the calculation is for its best site. The 12 chances that H₂ or CH₄ reacts at a collision with a metal were 1.6 decades off, too high in 12, which passes (rev-vdW-DF2 was 1.0 decades off, too high in 10, and passes). The 43 full layers' densities were 27% off, which misses. On metals the outcome was right for 42 of 43 molecules that react on heating, and 18 of 27 that leave whole, which misses. Another 5 of its slowest cases hadn't ended. No rate was checked for a precursor of Mo, Ru or Hf, on a native oxide, or for any precursor on a layer. The Al₂O₃ slab isn't in its lowest form. The values here count from the slab as it was prepared, unless they say otherwise.", "definitions": "Energies are electronic ones, in eV, with no zero-point term. A binding energy, a top and a reaction energy count from the surface and the molecule apart, and are negative where they lie lower. A reaction's top is its highest saddle, or what stands in for one, and its products may lie higher still. Its barrier is that top above the whole molecule's bound state, as it's given. No barrier was searched between that state and the gas or a path's start, so the desorption barrier is taken as the binding's size. A reaction's values are those of the site where its path was followed, and its product may lie lower at another. A table of the fastest reaction's rates takes each method's own fastest at each temperature. Where an earlier saddle is given, though, it does lie between the gas and the bound state, and the top is the highest after it. But on a layer each reaction's way in from the gas was followed too, and gives the top where it's the harder step. A layer's loss counts from the intact layer, with any co-reactant apart. It's that of one of the better-held molecules, so a weaker one may go sooner, and the last ones later. A method that has no value for it is given r²SCAN+rVV10's in the fates. Those and the uptakes are a freshly dosed layer's, before any co-reactant. A star marks what is bound to the surface, and ·H a molecule or ligand that has taken up a hydrogen.", "rates": {"about": "Rates are by transition-state theory, from each named method's energies on r²SCAN+rVV10's structures, with a value for each temperature. The spread is the range of the methods' logarithms. rev-vdW-DF2 and optB88-vdW are close kin, so their agreement shows little. Gases are ideal, with their translation, rigid rotation, symmetry number and spin. Calculated vibrations are r²SCAN+rVV10's harmonic ones, of the whole molecule and of the surface's light atoms that it engages. A small imaginary one counts as real, and any under 50 cm⁻¹ is raised to that. Estimated vibrations come from a rule of ours, which turns a gas's rigid motions into soft vibrations and is fitted to calculated ones, so their prefactors are only typical ones. On 919 calculated states, most of them outside that fit, it misses the free energy's thermal part by 12% on average (about 13-fold in a rate at 280 °C), and by far more with bulky ligands, so it's shifted to match a like calculated state where there is one. For a bulky precursor that is bonded or reacting on an insulator's layer, that shift instead comes from fits of ours to how tightly its structure is held, made on about 4,000 calculated states. With each face left out in turn, they miss those states' thermal part by 5% on average (about threefold in a rate at 250 °C). They're less sure in the most crowded states, and at a top that is no saddle. On a conductor's layer the same fits are used, and are less sure, since they were made on insulators. They're corrected there by half of their mean miss on the clean face, for that precursor or else for others. Every site is taken to cover 0.2 nm², to match the calculated one, to ignore its neighbours and to trap each molecule that strikes it while it's empty. Desorption follows from that by detailed balance. Where an earlier saddle lies between the gas and the bound molecule, desorption has to cross that too. “At once” marks a constant over kT/h, about 10¹³ s⁻¹, where this theory fails and no spread is given. A reaction's rate is how fast an unreacted site is converted for good, if that were its only reaction. A product can fall back until its by-product leaves, or until a further step uses it up, which is assumed to take a second. Only the time that a site spends unreacted is counted, so a rate can exceed that step's. A layer's group that leaves as a molecule counts as lost only once it's in the gas. An H atom that splits off an arriving molecule on a metal is assumed not to return. The rate includes the wait for a molecule, so it can't exceed the collisions, and methods that all reach that limit may still differ on the barrier. Tunnelling, other conformers and a weakly bound molecule's free gliding are left out, so the spread isn't the whole error. These are single steps on an ideal face, and not rates of growth.", "celsius": [150, 250, 350], "pressures_Pa": {"precursor": 10, "inhibitor": 100, "co-reactant": 100}}, "surfaces": {"TiN(100)": {"is": "bare TiN(100)", "work_function_eV": {"r²SCAN+rVV10": 2.78}}, "Al₂O₃": {"is": "amorphous Al₂O₃ with 7.2 OH per nm²", "note": "This is one patch of 1.1 nm² of one glass, whose sites differ from each other and from other patches'.", "slab's_band_edges_from_the_vacuum_eV": {"r²SCAN+rVV10": {"highest_filled": -6.72, "lowest_empty": -2.13}, "HSE06-D3(BJ)": {"highest_filled": -7.6, "lowest_empty": -1.92}}}}, "precursor_on_the_clean_surfaces": {"TiN(100)": {"whole_molecule": {"held_by": "4 bonds between its N and the face's Ti and 1 bond between its Mo and the face's N", "shortest_distances_Å": {"its N to the face's Ti": 1.93, "its Mo to the face's N": 2.06}, "its_most_stretched_bond": "Mo–N, by 16%", "bader_charge_of_the_bound_molecule_e": -1.49, "binding_energy_eV": {"r²SCAN+rVV10": -4.38, "rev-vdW-DF2": -3.51, "optB88-vdW": -3.94, "spread": "0.87 eV (20%)"}, "vibrations": "calculated", "desorption": {"log10_prefactor_per_second_at_250_C": 24.7, "log10_rate_constant_per_second": {"r²SCAN+rVV10": [-26.5, -16.7, -10.1], "rev-vdW-DF2": [-8.3, -3.0], "optB88-vdW": [-21.3, -12.5, -6.5]}}}, "fastest_reaction_by_r²SCAN+rVV10_at_250_C": {"equation": "Mo(NtBu)₂(NMe₂)₂ → Mo(NtBu)₂(NMe₂)* + NMe₂*", "doubts": ["Some of these results are doubtful; see the notes after them."], "sort": "scission of its Mo–NMe₂ bond", "lengths_at_its_top_Å": {"Mo–N, parting": 3.7}, "bader_charge_of_the_gas's_atoms_at_its_end_e": -1.53, "reaction_energy_eV": {"r²SCAN+rVV10": -4.17, "rev-vdW-DF2": -3.3, "optB88-vdW": -3.75, "spread": "0.87 eV (21%)"}, "vibrations": "calculated", "log10_prefactor_per_second_at_250_C": 13.6, "notes_on_the_results": {"doubts": ["By r²SCAN+rVV10 at 250 °C its product mostly falls back, so its rate rests on the assumed further step, and would be higher if that is quicker."]}}, "other_reactions": [{"equation": "Mo(NtBu)₂(NMe₂)₂ → C₁₂H₂₉MoN₄* + H*, by C–H scission, with the H going to the face's N", "doubts": ["Some of these results are doubtful; see the notes after them."], "r²SCAN+rVV10": {"reaction_energy_eV": -2.49}, "notes_on_the_results": {"doubts": ["At 250 °C its product mostly falls back.", "Its product is only a shoulder just past the saddle, and no settled form of it was found."]}}]}, "Al₂O₃": {"doubts": ["Some of these results are doubtful; see the notes after them."], "whole_molecule": {"held_by": "1 bond between its N and the face's Al, 1 bond between its Mo and the face's O and 2 hydrogen bonds between its N and the face's H", "shortest_distances_Å": {"its N to the face's Al": 1.97, "its Mo to the face's O": 2.08, "its N to the face's H": 1.49}, "its_most_stretched_bond": "Mo–N, by 13%", "bader_charge_of_the_bound_molecule_e": 0.0, "binding_energy_eV": {"r²SCAN+rVV10": -1.76, "rev-vdW-DF2": -1.32, "optB88-vdW": -1.71, "HSE06-D3(BJ)": -1.75, "ωB97M-V": -1.79, "spread": "0.47 eV (27%)"}, "vibrations": "calculated", "desorption": {"log10_prefactor_per_second_at_250_C": 24.6, "log10_rate_constant_per_second": {"r²SCAN+rVV10": [4.5, 8.3, 10.9], "rev-vdW-DF2": [9.7, 12.3, 12.8], "optB88-vdW": [5.0, 8.7, 11.3], "HSE06-D3(BJ)": [4.5, 8.3, 10.9], "ωB97M-V": [4.1, 8.0, 10.7], "spread": [5.6, 4.3]}}}, "fastest_reaction_by_r²SCAN+rVV10_at_250_C": {"equation": "O–H* + Mo(NtBu)₂(NMe₂)₂ → O–Mo(NtBu)₂(NMe₂)* + HNMe₂ (one of its paths)", "doubts": ["Some of these results are doubtful; see the notes after them."], "sort": "exchange of its NMe₂ with the face's O–H", "lengths_at_its_top_Å": {"O–H, parting": 1.17, "H–N, forming": 1.35, "Mo–O, forming": 2.63}, "reaction_energy_with_the_by_product_in_the_gas_eV": {"r²SCAN+rVV10": -0.85, "rev-vdW-DF2": -0.6, "optB88-vdW": -0.92, "HSE06-D3(BJ)": -1.03, "ωB97M-V": -0.97, "spread": "0.43 eV (51%)"}, "the_same_with_the_product_settled_to_a_lower_form_which_the_rates_do_not_use_eV": {"r²SCAN+rVV10": -1.72, "rev-vdW-DF2": -1.39, "optB88-vdW": -1.73, "HSE06-D3(BJ)": -1.85, "ωB97M-V": -1.95, "spread": "0.56 eV (33%)"}, "desorption_barrier_of_the_by_product_eV": {"r²SCAN+rVV10": 1.52, "rev-vdW-DF2": 1.4, "optB88-vdW": 1.54, "HSE06-D3(BJ)": 1.38, "ωB97M-V": 1.65, "spread": "0.27 eV (18%)"}, "vibrations": "calculated", "log10_prefactor_per_second_at_250_C": 15.0, "notes_on_the_results": {"doubts": ["Another proposed path, which might be lower, came to nothing in DFT."]}}, "other_reactions": [{"equation": "O–H* + Mo(NtBu)₂(NMe₂)₂ → O–Mo(NtBu)(NHtBu)(NMe₂)₂*", "doubts": ["Some of these results are doubtful; see the notes after them."], "r²SCAN+rVV10": {"earlier_saddle_on_the_way_to_the_bound_molecule_eV": -1.51, "reaction_energy_eV": -1.77}, "notes_on_the_results": {"doubts": ["At 250 °C its product mostly falls back.", "Its product is only a shoulder just past the saddle, and no settled form of it was found.", "Its path starts from a form in which a proton has moved. The one way there that DFT traced has a saddle above the rest of its path, at about -1.51 eV in r²SCAN+rVV10. The bound molecule lies behind that too, so it counts in the rate from the gas, but not in the barrier from there. Another way might be lower."]}}, {"equation": "O–H* + Mo(NtBu)₂(NMe₂)₂ → O–Mo(NtBu)₂(NMe₂)* + HNMe₂ (one of its paths)", "doubts": ["Some of these results are doubtful; see the notes after them."], "r²SCAN+rVV10": {"reaction_energy_with_the_by_product_in_the_gas_eV": -0.19, "the_same_with_the_product_settled_to_a_lower_form_which_the_rates_do_not_use_eV": -1.03}, "notes_on_the_results": {"doubts": ["No barrier was found.", "Its rate has the by-product leave before the product takes its settled form. If the two go together, the reaction may last more readily than its rate says, by up to 2.6 decades in r²SCAN+rVV10 at 250 °C."]}}], "notes_on_the_results": {"doubts": ["One of the face's protons moved to, or well towards, another atom under the bound molecule. The binding includes that, and no barrier to it was searched for.", "D3's coefficients for Mo switch near these structures, by a step of about 0.13 eV for each such atom, so HSE06-D3(BJ)'s values are less sure."]}}}, "inhibitor_on_the_clean_surfaces": {"TiN(100)": {"cell": "1.16 nm², 104 atoms before the gas, 3×3 k-points and 540 eV", "doubts": ["Some of these results are doubtful; see the notes after them."], "whole_molecule": {"held_by": "1 bond between its O and the face's Ti and 1 hydrogen bond between its H and the face's N", "shortest_distances_Å": {"its O to the face's Ti": 2.17, "its H to the face's N": 1.56}, "its_most_stretched_bond": "O–H, by 9%", "bader_charge_of_the_bound_molecule_e": -0.11, "binding_energy_eV": {"r²SCAN+rVV10": -1.21, "rev-vdW-DF2": -1.04, "optB88-vdW": -1.12, "spread": "0.17 eV (14%)"}, "vibrations": "calculated", "desorption": {"log10_prefactor_per_second_at_250_C": 17.2, "log10_rate_constant_per_second": {"r²SCAN+rVV10": [3.3, 7.7], "rev-vdW-DF2": [5.2, 7.5, 9.1], "optB88-vdW": [4.4, 6.8, 8.5]}}}, "fastest_reaction_by_r²SCAN+rVV10_at_250_C": {"equation": "AcOH → OAc* + H*, by O–H scission, with the H going to the face's N", "sort": "scission of its O–H bond at the face's N", "lengths_at_its_top_Å": {"O–H, parting": 1.17, "H–N, forming": 1.35}, "bader_charge_of_the_gas's_atoms_at_its_end_e": -0.4, "reaction_energy_eV": {"r²SCAN+rVV10": -1.87, "rev-vdW-DF2": -1.57, "optB88-vdW": -1.7, "spread": "0.30 eV (16%)"}, "vibrations": "calculated"}, "notes_on_the_results": {"doubts": ["The program warned of the electronic state or energy of the bound molecule (density in vacuum)."]}}, "Al₂O₃": {"doubts": ["Some of these results are doubtful; see the notes after them."], "whole_molecule": {"held_by": "1 bond between its O and the face's Al and 1 hydrogen bond between its H and the face's O", "shortest_distances_Å": {"its O to the face's Al": 1.88, "its H to the face's O": 1.4}, "its_most_stretched_bond": "O–H, by 12%", "bader_charge_of_the_bound_molecule_e": -0.08, "binding_energy_eV": {"r²SCAN+rVV10": -1.5, "rev-vdW-DF2": -1.32, "optB88-vdW": -1.42, "HSE06-D3(BJ)": -1.42, "ωB97M-V": -1.42, "spread": "0.18 eV (12%)"}, "vibrations": "calculated", "desorption": {"log10_prefactor_per_second_at_250_C": 18.4, "log10_rate_constant_per_second": {"r²SCAN+rVV10": [1.2, 4.5, 6.7], "rev-vdW-DF2": [3.3, 6.2, 8.1], "optB88-vdW": [2.2], "HSE06-D3(BJ)": [2.2], "ωB97M-V": [2.2]}}}, "fastest_reaction_by_r²SCAN+rVV10_at_250_C": {"equation": "OH* + AcOH → OAc* + H₂O", "sort": "condensation of its O–H with the face's O–H group", "lengths_at_its_top_Å": {"O–H, parting": 1.03, "H–O, forming": 1.53, "Al–O, forming": 2.64}, "reaction_energy_with_the_by_product_in_the_gas_eV": {"r²SCAN+rVV10": -0.63, "rev-vdW-DF2": -0.54, "optB88-vdW": -0.62, "HSE06-D3(BJ)": -0.71, "ωB97M-V": -0.67, "spread": "0.17 eV (27%)"}, "the_same_with_the_product_settled_to_a_lower_form_which_the_rates_do_not_use_eV": {"r²SCAN+rVV10": -0.81, "rev-vdW-DF2": -0.67, "optB88-vdW": -0.75, "HSE06-D3(BJ)": -0.77, "ωB97M-V": -0.9, "spread": "0.23 eV (28%)"}, "desorption_barrier_of_the_by_product_eV": {"r²SCAN+rVV10": 0.39, "rev-vdW-DF2": 0.35, "optB88-vdW": 0.35, "HSE06-D3(BJ)": 0.23, "ωB97M-V": 0.24, "spread": "0.16 eV (41%)"}, "vibrations": "calculated and estimated", "log10_prefactor_per_second_at_250_C": 13.4}, "other_reactions": [{"equation": "AcOH → OAc* + H*, by O–H scission", "doubts": ["Some of these results are doubtful; see the notes after them."], "r²SCAN+rVV10": {"reaction_energy_eV": -1.46}, "notes_on_the_results": {"doubts": ["At 250 °C its product mostly falls back.", "Its top is a saddle that a separate search of ours found, and wasn't converged again here.", "Its reaction energy is that of a lower form of the product, to which no way was calculated."]}}], "notes_on_the_results": {"doubts": ["One of the face's protons moved to, or well towards, another atom under the bound molecule. The binding includes that, and no barrier to it was searched for."]}}}, "inhibitor_layers": {"TiN(100)": {"form": "a layer of C₂H₃O₂ from AcOH, held by O–Ti bonds (AcOH → C₂H₃O₂* + ½ H₂)", "molecules_in_the_cell": 10, "molecules_per_nm2": 5.6, "height_Å": 4.5, "bonds_to_the_face": {"O–Ti": {"for_each_molecule": 2.0, "mean_Å": 2.05}}, "share_of_the_face_hidden_from_above": 0.87, "widest_opening_from_above_Å": 1.7, "widest_opening_with_one_missing_Å": 4.1, "energy_of_adding_the_first_eV": {"r²SCAN+rVV10": -2.52, "rev-vdW-DF2": -2.22, "optB88-vdW": -2.38, "spread": "0.30 eV (12%)"}, "loss_by_heat": {"equation": "C₂H₃O₂* → C₂H₃O* + O*", "doubts": ["An acid's layer on a metal may also decompose by C–H scission, which wasn't searched, and so may go far sooner than this.", "Some of these results are doubtful; see the notes after them."], "reaction_energy_eV": {"r²SCAN+rVV10": 1.97, "rev-vdW-DF2": 2.08, "optB88-vdW": 1.93, "spread": "0.15 eV (8%)"}, "vibrations": "calculated and estimated", "notes_on_the_results": {"doubts": ["By r²SCAN+rVV10 at 250 °C its product mostly falls back, so its rate of crossing is an upper limit on its decomposing by this path.", "In C₂H₃O₂* → C₂H₃O* + O* nothing was followed to the gas. Its products lie where the path ended, which may be far above their lowest places. So the molecule may decompose nearly as fast as it crosses that top."]}}, "loss_by_H₂": {"equation": "C₂H₃O₂* + H₂ → AcOH + H*", "doubts": ["Some of these results are doubtful; see the notes after them."], "note": "In r²SCAN+rVV10 its top is crossed far faster than this, and the rate is set by the escape of what leaves.", "reaction_energy_with_the_by_product_adsorbed_eV": {"r²SCAN+rVV10": 1.04, "rev-vdW-DF2": 1.06, "optB88-vdW": 1.09, "spread": "0.05 eV (5%)"}, "reaction_energy_with_the_by_product_in_the_gas_eV": {"r²SCAN+rVV10": 2.88, "rev-vdW-DF2": 2.73, "optB88-vdW": 2.93, "spread": "0.20 eV (7%)"}, "vibrations": "calculated", "log10_rate_per_molecule_per_second": {"r²SCAN+rVV10": [-26.1, -19.5, -15.0], "rev-vdW-DF2": [-24.4, -18.1, -13.8], "optB88-vdW": [-26.7, -20.0, -15.4], "spread": [2.3, 1.9, 1.6]}, "notes_on_the_results": {"doubts": ["Another proposed path, which might be lower, came to nothing in DFT.", "Its saddle is very loose, or another motion's."]}}}, "Al₂O₃": {"form": "a layer of C₂H₃O₂ from AcOH, held by O–Al bonds, in place of some of the face's OH (AcOH + OH* → C₂H₃O₂* + H₂O)", "height_Å": 2.7, "bonds_to_the_face": {"O–Al": {"for_each_molecule": 1.7, "mean_Å": 1.9}}, "hydrogen_bonds": {"the face's O–H to its O": {"for_each_molecule": 0.3, "mean_Å": 1.66}}, "share_of_the_face_hidden_from_above": 0.86, "widest_opening_from_above_Å": 1.9, "widest_opening_with_one_missing_Å": 3.0, "face's_protons_left_in_the_cell": {"O–H": 2}, "energy_of_adding_the_first_eV": {"r²SCAN+rVV10": -0.81, "rev-vdW-DF2": -0.65, "optB88-vdW": -0.74, "HSE06-D3(BJ)": -0.77, "ωB97M-V": -0.88, "spread": "0.23 eV (28%)"}, "loss_by_heat": {"equation": "C₂H₃O₂* + H* → AcOH", "doubts": ["Some of these results are doubtful; see the notes after them."], "reaction_energy_with_the_by_product_in_the_gas_eV": {"r²SCAN+rVV10": 1.82, "rev-vdW-DF2": 1.57, "optB88-vdW": 1.78, "HSE06-D3(BJ)": 1.63, "ωB97M-V": 1.86, "spread": "0.29 eV (16%)"}, "vibrations": "calculated and estimated", "notes_on_the_results": {"doubts": ["Its top has no imaginary vibration among the atoms that were moved, so it's very flat, or needs more of the face to move.", "Bonds other than its own changed too, and the energies include that.", "The step C₂H₃O₂* + H* → AcOH uses up a cell's 2 remaining acidic H, so by itself it can take at most 2 of its 6 molecules, and only thins the layer.", "The layer is crowded, in that its weakest molecule gains 1.1 eV less than a lone one in r²SCAN+rVV10. Any one molecule's loss can relieve that, so a fast loss may only thin the layer."]}}, "loss_by_H₂": {"equation": "C₂H₃O₂* + H₂ → AcOH + H*", "doubts": ["Some of these results are doubtful; see the notes after them."], "reaction_energy_with_the_by_product_in_the_gas_eV": {"r²SCAN+rVV10": 1.91, "rev-vdW-DF2": 1.73, "optB88-vdW": 1.91, "HSE06-D3(BJ)": 1.75, "ωB97M-V": 1.89, "spread": "0.18 eV (9%)"}, "vibrations": "calculated", "log10_rate_per_molecule_per_second": {"r²SCAN+rVV10": [-15.1, -10.7, -7.9], "rev-vdW-DF2": [-13.1, -9.7, -7.6], "optB88-vdW": [-15.1, -10.7, -8.0], "HSE06-D3(BJ)": [-13.2, -9.6, -7.5], "ωB97M-V": [-15.0, -11.1, -8.8], "spread": [2.0, 1.5, 1.3]}, "notes_on_the_results": {"doubts": ["The layer is crowded, in that its weakest molecule gains 1.1 eV less than a lone one in r²SCAN+rVV10. Any one molecule's loss can relieve that, so a fast loss may only thin the layer."]}}, "notes_on_the_results": {"doubts": ["At 200 °C, with the inhibitor at 100 Pa and what it gives off at 0.1 Pa, this layer's free energy is up to 0.5 eV a cell above that of a layer of 4 molecules, by r²SCAN+rVV10 and a lone molecule's thermal terms. So it would fill only with more of the inhibitor, or less of that gas."]}}}, "precursor_on_a_full_layer": {"TiN(100)": {"not_searched": ["The clean face's reaction Mo(NtBu)₂(NMe₂)₂ → C₁₂H₂₉MoN₄* + H*, by C–H scission, with the H going to the face's N wasn't searched here."], "whole_molecule": {"held_by": "no bond or hydrogen bond, going by distances", "shortest_distances_Å": {"its H to an inhibitor's H": 2.29}, "height_of_its_Mo_above_the_undisturbed_layer's_highest_heavy_atom_Å": 4.3, "bader_charge_of_the_bound_molecule_e": 0.01, "binding_energy_eV": {"r²SCAN+rVV10": -0.61, "rev-vdW-DF2": -0.48, "optB88-vdW": -0.82, "spread": "0.34 eV (56%)"}, "vibrations": "estimated", "desorption": {"log10_rate_constant_per_second": {"r²SCAN+rVV10": ["at once", "at once", "at once"], "rev-vdW-DF2": ["at once", "at once", "at once"], "optB88-vdW": [11.2, 12.9, "at once"]}}}}}, "precursor_on_a_layer_with_one_molecule_missing": {"TiN(100)": {"not_searched": ["The clean face's reaction Mo(NtBu)₂(NMe₂)₂ → C₁₂H₂₉MoN₄* + H*, by C–H scission, with the H going to the face's N wasn't searched here."], "whole_molecule": {"held_by": "no bond or hydrogen bond, going by distances", "shortest_distances_Å": {"its H to the face's Ti": 2.49}, "height_of_its_Mo_above_the_undisturbed_layer's_highest_heavy_atom_Å": 1.9, "bader_charge_of_the_bound_molecule_e": 0.02, "binding_energy_eV": {"r²SCAN+rVV10": -1.14, "rev-vdW-DF2": -0.94, "optB88-vdW": -1.39, "spread": "0.45 eV (39%)"}, "vibrations": "estimated", "desorption": {"log10_prefactor_per_second_at_250_C": 19.7, "log10_rate_constant_per_second": {"r²SCAN+rVV10": [7.5, 9.8, 11.4], "rev-vdW-DF2": [9.8, 11.7, 13.0], "optB88-vdW": [4.4, 9.4]}}}, "other_reactions": [{"equation": "[C₂H₃O₂]* + Mo(NtBu)₂(NMe₂)₂ → NMe₂* + [C₂H₃O₂]Mo(NtBu)₂(NMe₂)*, where the inhibitor's group is in square brackets", "doubts": ["Some of these results are doubtful; see the notes after them."], "notes_on_the_results": {"doubts": ["Other bonds changed too, or an inhibitor was pushed up, and the energies include that."]}}]}}, "run_times": {"about": "Measured hours of all the calculations that this pair draws on, most of which other records share. A card is a GPU.", "programs": ["dft", "dft", "PET-MAD-S 1.6.0", "dft-python", "simple-dftd3 1.7"], "r²SCAN+rVV10": {"core_hours": 3163.04}, "rev-vdW-DF2": {"core_hours": 192.65}, "optB88-vdW": {"core_hours": 282.93}, "HSE06-D3(BJ)": {"core_hours": 27.14, "card_hours": 0.2}, "ωB97M-V": {"core_hours": 161.79, "card_hours": 0.56}, "searches, and other runs": {"core_hours": 1498.2, "card_hours": 0.47}}}